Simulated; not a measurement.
{"formula": "MgHf4Te8", "space_group": "R-3m", "property": "relaxed structure and formation energy", "method": {"name": "r²SCAN+rVV10", "program": "dft"}, "notes": ["A learned potential took the relaxation's first steps, and DFT finished it. No distortion of lower symmetry was looked for, except any that an order of spins or orbitals brings, so the crystal may be unstable against one.", "The values with spin–orbit coupling rest on a further run, with no atom moved. All the others leave it out.", "The hull is built from a list of measured and predicted phases of these elements, in the same method. Most of those were relaxed by a learned potential and then loosely by DFT, which in a few left the potential's cell as it was.", "In our tests the cohesive energies of 22 transition metals missed by 0.4 eV per atom on average, and a compound carries its elements' errors in proportion.", "The states at the Fermi level are averaged over about 0.1 eV.", "A label such as Hf1 counts that element's sites, in the structure's order.", "The formation energy is relative to hcp Mg, hcp Hf and trigonal Te.", "Our list of phases has no other structure of this formula, so none was compared."], "structure": {"cell": {"a": 7.922, "c": 21.14}, "sites": [["Mg", "3a", 0, 0, 0], ["Hf", "3b", 0, 0, 0.5], ["Hf", "9d", 0.5, 0, 0.5], ["Te", "6c", 0, 0, 0.2496], ["Te", "18h", 0.1649, 0.8351, 0.5837]], "relaxed_in": "r²SCAN+rVV10", "before_relaxation": {"source": "a guess, made by putting other elements into a structure that a learned potential had relaxed, and scaling its cell", "space_group": "R-3m", "cell": {"a": 7.949, "c": 21.332}, "sites": [["Mg", "3a", 0, 0, 0], ["Hf", "3b", 0, 0, 0.5], ["Hf", "9d", 0.5, 0, 0.5], ["Te", "6c", 0, 0, 0.2463], ["Te", "18h", 0.1658, 0.8342, 0.5819]]}}, "values": {"formation_energy_eV_per_atom": -0.929, "energy_above_hull_meV_per_atom": 36, "cohesive_energy_eV_per_atom": 4.67, "band_gap_eV": 0.0, "states_at_fermi_level_per_eV_per_atom": 0.38, "unenhanced_sommerfeld_coefficient_mJ_per_K2_per_mol_of_atoms": 0.89, "density_g_per_cm3": 7.63, "volume_Å3_per_atom": 29.46, "magnetic_order": "none", "formation_energy_with_spin_orbit_eV_per_atom": -0.921, "band_gap_with_spin_orbit_eV": 0.0, "states_at_fermi_level_with_spin_orbit_per_eV_per_atom": 0.39, "dimensions_of_bonding": 3, "is_polar": false, "nearest_neighbours_Å": {"Hf–Te": 2.87, "Mg–Te": 2.9}, "neighbours": {"Mg": "6 Te at 2.90 Å [MgTe₆ octahedron]", "Hf1": "6 Te at 2.87 Å [HfTe₆ octahedron, angles 86 to 94°]", "Hf2": "6 Te (2 at 2.88 and 4 at 2.90 Å) [HfTe₆ octahedron, angles 86 to 94°]", "Te1": "3 Hf at 2.88 Å", "Te2": "3 Hf (1 at 2.87 and 2 at 2.90 Å) and 1 Mg at 2.90 Å"}, "shortest_distances_of_other_pairs_Å": {"Hf–Hf": 3.96}, "lowest_mixture_of_other_formulas": [{"formula": "Hf5Te8", "space_group": "C2/m", "share_of_atoms": 0.5, "formation_energy_eV_per_atom": -0.935, "structure_is_by_analogy": true}, {"formula": "HfTe2", "space_group": "P-3m1", "share_of_atoms": 0.346, "formation_energy_eV_per_atom": -0.981, "structure_is_from": "the Materials Project"}, {"formula": "MgTe", "space_group": "P6_3mc", "share_of_atoms": 0.154, "formation_energy_eV_per_atom": -1.029, "structure_is_from": "the Materials Project"}], "energy_above_that_mixture_meV_per_atom": 36}, "notes_on_the_results": {"notes": ["Through its 6 Te, Mg shares edges with 6 Hf, and corners with 6 Hf. Through its 6 Te, Hf1 shares edges with 6 Hf, and corners with 6 Mg. Through its 6 Te, Hf2 shares edges with 2 Mg and 6 Hf.", "No lower state came from starting with parallel or opposed spins."], "on_the_method": {"known_error": "On compounds with a large volume per atom in our tests, it missed measured formation enthalpies by 0.06 eV per atom and volumes by 1.7% on average. Its competing phases and elements may have used any of our builds. Put on one zero, their energies agreed within 0.13 meV per atom in nine of ten, but about one magnetic run in fifty ended in another state."}}, "run_times": {"relaxation_and_ground_state": ["The learned potential PET-MAD, first guess at the structure, which DFT may not use (13 atoms): 17 s on 4 vCPUs (AMD EPYC).", "r²SCAN+rVV10 single point, 3 runs (13 atoms): from 27 s (98 k-points, light settings) to 34 s (3×3×3 k-mesh, spin-polarised) on 4 vCPUs (Intel Xeon), summing to 92 s.", "r²SCAN+rVV10 single point, 9 runs: from 7 s to 28 s (both of those: 13 atoms, 108 k-points, spin-polarised, light settings) on 16 vCPUs, summing to 2.1 min.", "r²SCAN+rVV10 relaxation (13 atoms, 100 k-points, 6 steps): 12 s on 16 vCPUs (AMD EPYC).", "r²SCAN+rVV10 single point with band energies (13 atoms, 5×5×5 k-mesh, bands at 90 k-points): 18 s on 16 vCPUs (AMD EPYC).", "r²SCAN+rVV10 single point with density of states (13 atoms, 4×4×4 k-mesh, 8×8×8 k-mesh for the density of states): 11 s on 16 vCPUs (AMD EPYC).", "r²SCAN+rVV10+SOC single point with density of states (13 atoms, 4×4×4 k-mesh, 8×8×8 k-mesh for the density of states): 33 s on 16 vCPUs (AMD EPYC).", "Together these used 61 vCPU-minutes."]}}